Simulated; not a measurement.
{"formula": "GaAl2Te3", "space_group": "C2/m", "property": "phonon spectrum", "method": {"name": "harmonic phonons by finite displacements in r²SCAN+rVV10", "program": "The DFT code for the forces and phonopy 4.13 for the interpolation, with our own scripts for the force constants and sums", "known_error": "In our tests of r²SCAN on insulators without moments, the highest optical frequency at Γ, without any longitudinal shift, was typically 1.3% from the measured one (91 crystals) and the entropy at 298 K 1.2% (62), with nine in ten within about 6 and 4%, but one soft polar mode was 30% too low."}, "notes": ["The force constants are from frozen waves at 6 distinct wavevectors, on a superlattice that is at least 8 Å across.", "The LO–TO splitting is from Born charges and ε∞ found by perturbation theory with r²SCAN.", "The sums over the modes are given whether or not the crystal survives to each temperature, and leave out anharmonicity and thermal expansion.", "An instability between the calculated wavevectors could be missed, as could a weak one to a uniform strain.", "The Debye temperature is that of a Debye spectrum with the same mean frequency, and can lie far from the usual one, which rests on the sound waves.", "The dispersion's lines are in the reciprocal axes of the conventional cell, and run from Γ up to the wave that doubles the primitive cell. A point with * is interpolated, which is least sure for the lowest branches, and can make a real mode imaginary. At ζ = 0 the longitudinal modes have their shift for that direction. On a superlattice under 10 Å across, a low mode with * can be off by half or more, as one was in our test of HfVGe.", "Wavevectors q are in the reciprocal axes of the conventional cell.", "The values leave out spin–orbit coupling.", "The remaining notes are on the crystal's structure and ground state.", "The gap in r²SCAN+rVV10 is typically 20 to 30% too narrow, by our tests."], "caution": "Some of these results are doubtful; see the notes after them.", "structure": {"cell": {"a": 17.849, "b": 4.083, "c": 10.626, "beta": 105.17}, "sites": [["Ga", "4i", 0.2403, 0, 0.3103], ["Al", "4i", 0.1356, 0, 0.4232], ["Al", "4i", 0.4342, 0, 0.9159], ["Te", "4i", 0.1576, 0, 0.0587], ["Te", "4i", 0.1606, 0, 0.6785], ["Te", "4i", 0.4577, 0, 0.6734]], "relaxed_in": "r²SCAN+rVV10", "starting_structure": "a calculated one from the Open Quantum Materials Database"}, "values": {"has_imaginary_modes": false, "highest_frequency_cm-1": 422, "optical_frequencies_at_gamma_cm-1": [43, 44, 46, 54, 56, 60, 66, 71, 73, 81, 90, 97, 113, 116, 116, 164, 165, 165, 168, 189, 196, 214, 253, 256, 260, 261, 287, 294, 328, 330, 370, 370, 422], "frequencies_at_zone_boundary_cm-1": {"q = (0, 0, 1/2)": [12, 20, 26, 34, 44, 44, 57, 62, 62, 69, 69, 74, 75, 90, 97, 107, 111, 122, 164, 164, 165, 172, 189, 205, 217, 253, 255, 260, 262, 291, 297, 325, 334, 370, 373, 422], "q = (1, 0, 1/2)": [19, 25, 31, 48, 49, 53, 57, 59, 59, 63, 70, 71, 80, 83, 99, 109, 113, 114, 164, 164, 165, 169, 189, 196, 217, 253, 255, 260, 260, 285, 297, 328, 328, 367, 369, 422], "q = (1, 0, 0)": [19, 27, 30, 38, 46, 50, 57, 60, 64, 67, 67, 73, 75, 88, 96, 107, 111, 122, 163, 164, 164, 171, 187, 209, 211, 254, 254, 260, 261, 291, 295, 328, 331, 366, 370, 422], "q = (1/2, 1/2, 0)": [47, 52, 56, 57, 60, 69, 69, 78, 81, 81, 84, 93, 96, 97, 104, 121, 125, 129, 164, 165, 174, 175, 182, 183, 194, 256, 260, 280, 292, 293, 298, 301, 312, 368, 369, 413], "q = (1/2, 1/2, 1/2)": [52, 52, 53, 62, 66, 69, 71, 77, 79, 80, 81, 93, 94, 97, 105, 121, 124, 128, 164, 166, 175, 175, 182, 182, 194, 256, 260, 280, 291, 292, 296, 302, 308, 368, 369, 413]}, "dispersion_cm-1": {"(ζ, 0, 0)": {"ζ = 0": [0, 0, 0, 43, 44, 46, 54, 56, 60, 66, 71, 73, 81, 90, 97, 113, 116, 116, 164, 165, 165, 169, 189, 208, 214, 253, 256, 260, 261, 287, 294, 328, 335, 370, 370, 422], "ζ = 1/2*": [14, 19, 26, 35, 42, 51, 57, 58, 60, 66, 70, 73, 79, 89, 96, 110, 112, 120, 164, 164, 164, 170, 188, 208, 213, 253, 255, 260, 261, 289, 294, 328, 333, 368, 370, 422], "ζ = 1": [19, 27, 30, 38, 46, 50, 57, 60, 64, 67, 67, 73, 75, 88, 96, 107, 111, 122, 163, 164, 164, 171, 187, 209, 211, 254, 254, 260, 261, 291, 295, 328, 331, 366, 370, 422]}, "(0, ζ, 0)": {"ζ = 0": [0, 0, 0, 43, 44, 46, 54, 56, 60, 66, 71, 73, 81, 90, 97, 113, 116, 116, 165, 165, 168, 171, 189, 196, 214, 254, 256, 261, 284, 287, 294, 328, 330, 370, 370, 422], "ζ = 1/2*": [51, 52, 55, 56, 59, 65, 74, 76, 80, 82, 83, 93, 96, 97, 104, 121, 124, 129, 164, 165, 174, 175, 182, 183, 194, 257, 260, 280, 292, 293, 296, 302, 311, 368, 369, 413], "ζ = 1": [19, 27, 30, 38, 46, 50, 57, 60, 64, 67, 67, 73, 75, 88, 96, 107, 111, 122, 163, 164, 164, 171, 187, 209, 211, 254, 254, 260, 261, 291, 295, 328, 331, 366, 370, 422]}, "(0, 0, ζ)": {"ζ = 0": [0, 0, 0, 43, 44, 46, 54, 56, 60, 66, 71, 73, 81, 90, 97, 113, 116, 116, 164, 165, 165, 171, 189, 205, 220, 253, 256, 260, 261, 287, 296, 328, 334, 370, 373, 422], "ζ = 1/4*": [10, 13, 27, 32, 40, 48, 57, 59, 61, 68, 70, 73, 79, 90, 97, 110, 112, 120, 164, 164, 165, 171, 189, 205, 219, 253, 255, 260, 261, 289, 296, 326, 334, 370, 373, 422], "ζ = 1/2": [12, 20, 26, 34, 44, 44, 57, 62, 62, 69, 69, 74, 75, 90, 97, 107, 111, 122, 164, 164, 165, 172, 189, 205, 217, 253, 255, 260, 262, 291, 297, 325, 334, 370, 373, 422]}}, "density_of_states": {"bin_width_cm-1": 25, "percent_of_modes": [1, 7, 17, 14, 9, 1, 10, 8, 2, 0, 8, 9, 4, 1, 6, 0, 3]}, "mean_frequency_cm-1": 168, "mean_frequency_by_element_cm-1": {"Ga": 155, "Al": 274, "Te": 102}, "debye_temperature_of_the_mean_frequency_K": 322, "widest_gap_cm-1": 40, "branch_groups": [{"branches": 18, "range_cm-1": [0, 129], "kinetic_energy_percent": {"Te": 82, "Ga": 11}}, {"branches": 7, "range_cm-1": [162, 221], "kinetic_energy_percent": {"Ga": 51, "Te": 33, "Al": 16}}, {"branches": 8, "range_cm-1": [253, 336], "kinetic_energy_percent": {"Al": 87, "Te": 12}}, {"branches": 2, "range_cm-1": [366, 373], "kinetic_energy_percent": {"Al": 78, "Ga": 18}}, {"branches": 1, "range_cm-1": [413, 422], "kinetic_energy_percent": {"Al": 99}}], "zero_point_energy_meV_per_atom": 31.3, "vibrational_free_energy_meV_per_atom": {"50 K": 30, "100 K": 25, "200 K": 2, "298 K": -32, "600 K": -177, "1000 K": -428}, "vibrational_entropy_J_per_K_mol_atoms": {"50 K": 6.3, "100 K": 15.0, "200 K": 28.2, "298 K": 37.1, "600 K": 53.9, "1000 K": 66.4}, "isochoric_heat_capacity_J_per_K_mol_atoms": {"50 K": 9.4, "100 K": 15.9, "200 K": 21.4, "298 K": 23.2, "600 K": 24.5, "1000 K": 24.8}, "isochoric_specific_heat_at_298_K_J_per_g_K": 0.275, "mean_on_site_force_constant_N_per_m": {"Ga": 125, "Al": 133, "Te": 107}, "rms_displacement_along_one_axis_at_298_K_Å": {"Ga": 0.124, "Al": 0.126, "Te": 0.123}, "rms_displacement_along_one_axis_at_0_K_Å": {"Ga": 0.048, "Al": 0.056, "Te": 0.042}, "rms_displacement_by_axis_at_298_K_Å": {"Ga": {"a": 0.125, "b": 0.123, "c": 0.125}, "Al": {"a": 0.136, "b": 0.119, "c": 0.13}, "Te": {"a": 0.133, "b": 0.111, "c": 0.125}}}, "ground_state": {"method": "r²SCAN+rVV10", "program": "dft", "energy_above_hull_meV_per_atom": 0, "magnetic_order": "none"}, "notes_on_the_results": {"notes": ["The optical frequencies at Γ are without the shift of the longitudinal modes, which takes none above the highest.", "The zone's boundary is listed only where a wave doubles the cell. The softest mode there has 83% of its kinetic energy on Te and 11% on Al.", "The displacements are rough, since they rest on long waves that slide layers, chains or molecules past one another."]}, "run_times": {"this_property": ["r²SCAN+rVV10 single point, 97 runs: from 25 s (12 atoms, 80 k-points) to 7.2 min (24 atoms, 40 k-points) on 4 vCPUs, summing to 2.7 h.", "r²SCAN DFPT permittivity and Born charges with their ground state (12 atoms, 60 k-points, 160-point k-mesh for the density and further k-points of its own for the field's response): 18 min on 4 vCPUs (AMD EPYC 7R43).", "phonopy, phonon spectrum and thermal properties from given force constants (12 atoms): 8 s on 4 vCPUs (Intel Xeon).", "phonopy, phonon density of states from given force constants (12 atoms): 4 s on 4 vCPUs (Intel Xeon).", "phonopy, phonon dispersion from given force constants (12 atoms): 1 s on 4 vCPUs (Intel Xeon).", "Together these used 12 vCPU-hours."]}}